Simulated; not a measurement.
{"formula": "Hf(SO4)2", "space_group": "Pnma", "property": "elastic stiffness", "method": {"name": "r²SCAN, from the stresses under strains of about 1% with the atoms relaxed, at 0 K", "program": "dft", "known_error": "In our tests of r²SCAN on semiconductors and insulators without moments, the bulk modulus was typically 6% from the measured one (167 crystals), and the shear modulus 4%, mostly too high (57)."}, "notes": ["The constants are the independent ones, in Voigt's notation, with x along a and y in the plane of a and b.", "The first three moduli are a polycrystal's, as Hill's means of Reuss's and Voigt's bounds, and they give the sound speeds and the Debye temperature. The hydrostatic bulk modulus is a single crystal's, in the limit of zero pressure. The minimum conductivity is Cahill's estimate of what vibrations alone would carry in the same solid fully disordered, at high temperature, and isn't the crystal's.", "An elastically stable crystal can still have unstable vibrations.", "The values leave out spin–orbit coupling.", "The remaining notes are on the crystal's structure and ground state.", "The gap in r²SCAN is typically 20 to 30% too narrow, by our tests."], "values": {"bulk_modulus_GPa": 87.5, "shear_modulus_GPa": 45.3, "young_modulus_GPa": 116, "poisson_ratio": 0.28, "elastically_stable": true, "elastic_constants_GPa": {"C11": 145, "C12": 59.0, "C13": 58.8, "C22": 166, "C23": 54.2, "C33": 135, "C44": 39.8, "C55": 61.1, "C66": 38.1}, "density_g_per_cm3": 4.82, "hydrostatic_bulk_modulus_GPa": 87.2, "bulk_modulus_bounds_GPa": [87.2, 87.8], "shear_modulus_bounds_GPa": [44.6, 46.1], "universal_anisotropy_index": 0.18, "bulk_over_shear_modulus": 1.93, "young_moduli_along_x_y_z_GPa": [111, 134, 105], "linear_compressibilities_along_x_y_z_per_TPa": [3.77, 3.23, 4.46], "longitudinal_sound_speed_km_per_s": 5.54, "transverse_sound_speed_km_per_s": 3.07, "mean_sound_speed_km_per_s": 3.42, "debye_temperature_K": 449, "minimum_lattice_thermal_conductivity_W_per_m_K": 1.3}, "structure": {"cell": {"a": 8.594, "b": 5.447, "c": 10.913}, "sites": [["Hf", "4c", 0.2448, 0.25, 0.1036], ["S", "4c", 0.1467, 0.25, 0.4072], ["S", "4c", 0.4986, 0.25, 0.6554], ["O", "4c", 0.07, 0.25, 0.9677], ["O", "4c", 0.1077, 0.25, 0.746], ["O", "4c", 0.2612, 0.25, 0.307], ["O", "4c", 0.4869, 0.25, 0.1428], ["O", "8d", 0.1057, 0.5327, 0.1621], ["O", "8d", 0.1674, 0.0287, 0.4825]], "relaxed_in": "r²SCAN", "starting_structure": "a calculated one from the Materials Cloud three-dimensional crystals database, as copied in the data set Massive Atomic Diversity"}, "ground_state": {"method": "r²SCAN", "program": "dft", "energy_above_hull_meV_per_atom": 0, "magnetic_order": "none"}, "run_times": {"this_property": ["r²SCAN relaxation in a fixed cell for the elastic constants, 7 runs (44 atoms, 54 k-points): from 32 s (4 steps) to 63 s (7 steps) on 16 vCPUs (AMD EPYC), summing to 6.2 min."]}}